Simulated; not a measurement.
{"formula": "Rb2KUTe4", "space_group": "P2/m", "property": "orbital make-up of the electronic states", "method": {"name": "r²SCAN+rVV10, with Löwdin's projections of the states", "program": "our DFT code", "known_error": "In our tests on 61 crystals, our DFT code and VASP agreed within 0.05 eV on a centre and 1 point on a share nine times in ten, but another choice of orbitals often changes a share by 10 to 60% of itself, and typically moves a centre by 0.1 eV, or by 0.3 for an early metal's d and 0.7 for a metal's p."}, "notes": ["Our DFT code projects the states on free atoms' orbitals, made orthogonal by Löwdin's method, and our own script averages over energy, so counts and shares are approximate.", "A shell's centre is the mean energy of the middle 80% of its filled states, over all its element's atoms, and its marks are the means around their 10% and 90% points. Its count includes its share of the bonds, so a formally empty shell has one too.", "Energies are from the valence-band top, and states are counted down to −12 eV, or −17 for Rb 4p, K 3p, U 6d, Te 5s and Te 5p. A shell may have gaps between its marks, so its centre is a mean and needn't be a level. Weight in a distant band can pull a mark far out, and the centre too.", "In reality the 5f states of U are much changed by spin–orbit coupling and by correlation, which are left out, so their figures are only a rough guide.", "The shares of the highest filled and the lowest empty state are means over any states that are degenerate with them. Those within 0.3 eV can differ, since a flatter band nearby can outweigh that state.", "The rest of the states lies in shells that aren't named, such as most elements' outer s, or in no orbital, as between the atoms. Most metals' empty p shells aren't projected on, so their neighbours' counts and shares take in part of that weight.", "The d shell of U is wide enough to take in part of the neighbours' states, so its weight in the filled states can be too high.", "These states are calculated without spin–orbit coupling, which would split Rb 4p and Te 5p.", "The remaining notes are on the crystal's structure and ground state.", "A partly filled 5f shell has several states in r²SCAN, and a calculation can end in one that is up to 0.1 eV per atom above the lowest, with another gap and another ranking of the magnetic orders.", "The ground state's moments on uranium are the spins alone, without the orbital moments that spin–orbit coupling brings. The real moments on uranium, and their order, may be quite different, or they may vanish.", "r²SCAN+rVV10 can choose the wrong magnetic order, or give one to a crystal that really has none."], "caution": "The crystal's structure or ground state is in some doubt; see the notes after the results.", "values": {"filled_shells": {"Rb 4p": {"electrons_per_atom": 6.0, "centre_eV": -11.18, "lower_mark_eV": -11.7, "upper_mark_eV": -10.3}, "K 3p": {"electrons_per_atom": 6.0, "centre_eV": -13.27, "lower_mark_eV": -13.3, "upper_mark_eV": -13.2}, "U 6d": {"electrons_per_atom": 2.6, "centre_eV": null, "lower_mark_eV": null, "upper_mark_eV": -1.2}, "U 5f": {"electrons_per_atom": 2.9, "centre_eV": -0.86, "lower_mark_eV": -1.4, "upper_mark_eV": -0.5}, "Te 5s": {"electrons_per_atom": 1.7, "centre_eV": -9.86, "lower_mark_eV": -10.7, "upper_mark_eV": -9.3}, "Te 5p": {"electrons_per_atom": 4.7, "centre_eV": -1.4, "lower_mark_eV": -2.5, "upper_mark_eV": -0.4}}, "shares_within_0.3_eV_of_the_valence_band_top_percent": {"Te 5p": 91, "U 5f": 5, "U 6d": 1, "the rest": 3}, "shares_within_0.3_eV_of_the_conduction_band_bottom_percent": {"U 5f": 71, "Te 5p": 23, "U 6d": 2, "Te 5s": 1, "the rest": 3}, "shares_of_the_highest_filled_state_percent": {"Te 5p": 97, "the rest": 3}, "shares_of_the_lowest_empty_state_percent": {"U 5f": 78, "Te 5p": 13, "U 6d": 5, "Te 5s": 2, "the rest": 2}}, "structure": {"cell": {"a": 8.399, "b": 4.654, "c": 8.667, "beta": 107.26}, "sites": [["Rb", "1a", 0, 0, 0], ["Rb", "1e", 0.5, 0.5, 0], ["K", "1f", 0, 0.5, 0.5], ["U", "1g", 0.5, 0, 0.5], ["Te", "2m", 0.2808, 0, 0.7068], ["Te", "2n", 0.2966, 0.5, 0.3024]], "relaxed_in": "r²SCAN+rVV10", "starting_structure": "a calculated one from the Alexandria database"}, "ground_state": {"method": "r²SCAN+rVV10", "program": "our DFT code", "energy_above_hull_meV_per_atom": 57, "magnetic_order": "antiferromagnetic"}, "notes_on_the_results": {"notes": ["Part of U 6d lies far down, among the s bands, which pull its lower mark down to −9.9 eV, and can pull its centre too, which comes out at −2.94 eV, so neither is given as a value.", "The highest energy at which Rb 4p holds most of the states is −10.51 eV, with no empty range between that and the next filled states. The highest energy at which K 3p holds most of the states is −13.21 eV, and the next band begins 1.40 eV above that.", "The remaining notes are on the crystal's structure and ground state.", "In r²SCAN+rVV10, a gap as narrow as this crystal's is often half the real one, or less."]}, "run_times": {"this_property": ["Our DFT code, r²SCAN+rVV10 single point with density of states (16 atoms, 4×4×4 k-mesh, 294-point k-mesh for the density of states, spin-polarised): 2.8 min on 16 vCPUs (Intel Xeon)."]}}